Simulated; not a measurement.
{"formula": "Mg3Ir2Ga9", "space_group": "Immm", "property": "relaxed structure and formation energy", "method": {"name": "r²SCAN", "program": "dft", "known_error": "On alloys and other crystals with few anions or none in our tests, it missed measured formation enthalpies by 0.05 eV per atom and volumes by 1.5% on average. Its competing phases and elements may have used any of our builds. Put on one zero, their energies agreed within 0.13 meV per atom in nine of ten, but about one magnetic run in fifty ended in another state."}, "notes": ["A learned potential took the relaxation's first steps, and DFT finished it. No distortion of lower symmetry was looked for, except any that an order of spins or orbitals brings, so the crystal may be unstable against one.", "The values with spin–orbit coupling rest on a further run, with no atom moved. All the others leave it out.", "The hull is built from a list of measured and predicted phases of these elements, in the same method. Most of those were relaxed by a learned potential and then loosely by DFT, which in a few left the potential's cell as it was.", "In our tests the cohesive energies of 22 transition metals missed by 0.4 eV per atom on average, and a compound carries its elements' errors in proportion.", "The states at the Fermi level are averaged over about 0.1 eV.", "A label such as Mg1 counts that element's sites, in the structure's order.", "The formation energy is relative to hcp Mg, fcc Ir and α-Ga.", "Our list of phases has no other structure of this formula, so none was compared."], "values": {"formation_energy_eV_per_atom": -0.274, "energy_above_hull_meV_per_atom": 75, "cohesive_energy_eV_per_atom": 3.48, "band_gap_eV": 0.0, "states_at_fermi_level_per_eV_per_atom": 0.23, "unenhanced_sommerfeld_coefficient_mJ_per_K2_per_mol_of_atoms": 0.55, "density_g_per_cm3": 7.73, "volume_Å3_per_atom": 16.64, "magnetic_order": "none", "formation_energy_with_spin_orbit_eV_per_atom": -0.268, "band_gap_with_spin_orbit_eV": 0.0, "states_at_fermi_level_with_spin_orbit_per_eV_per_atom": 0.24, "dimensions_of_bonding": 3, "is_polar": false, "nearest_neighbours_Å": {"Ga–Ga": 2.55, "Ir–Ga": 2.58, "Mg–Ir": 2.84, "Mg–Ga": 2.94}, "neighbours": {"Mg1": "12 Ga (8 at 2.94 and 4 at 3.25 Å) and 2 Mg at 3.44 Å", "Mg2": "2 Ir at 2.84 Å, 12 Ga at 3.00 to 3.34 Å and 1 Mg at 3.44 Å", "Ir": "8 Ga (2 at 2.58, 2 at 2.64 and 4 at 2.68 Å), 2 Mg at 2.84 Å and 1 Ir at 3.10 Å", "Ga1": "4 Ir at 2.58 Å, 4 Ga at 2.63 Å and 4 Mg at 3.14 Å", "Ga2": "4 Ga (2 at 2.56, 1 at 2.63 and 1 at 2.64 Å), 2 Ir at 2.68 Å and 4 Mg (2 at 3.01, 1 at 3.25 and 1 at 3.34 Å) [3 more Ga at 3.27 to 3.36 Å]", "Ga3": "4 Ga (1 at 2.55, 2 at 2.56 and 1 at 2.64 Å), 1 Ir at 2.64 Å and 4 Mg (2 at 2.94 and 2 at 3.00 Å)"}, "lowest_mixture_of_other_formulas": [{"formula": "MgIrGa2", "space_group": "P2_1/c", "share_of_atoms": 0.449, "formation_energy_eV_per_atom": -0.549, "structure_is_by_analogy": true}, {"formula": "Mg2Ga5", "space_group": "I4/mmm", "share_of_atoms": 0.357, "formation_energy_eV_per_atom": -0.137, "structure_is_from": "the Materials Project"}, {"formula": "Ir3Ga16", "space_group": "Ccce", "share_of_atoms": 0.194, "formation_energy_eV_per_atom": -0.278, "structure_is_by_analogy": true}], "energy_above_that_mixture_meV_per_atom": 75}, "structure": {"cell": {"a": 4.115, "b": 9.736, "c": 11.634}, "sites": [["Mg", "2a", 0, 0, 0], ["Mg", "4i", 0, 0, 0.2958], ["Ir", "4h", 0, 0.159, 0.5], ["Ga", "2d", 0.5, 0, 0.5], ["Ga", "8l", 0, 0.2881, 0.1404], ["Ga", "8l", 0, 0.3691, 0.357]], "relaxed_in": "r²SCAN", "before_relaxation": {"source": "a calculated one from the Alexandria database", "space_group": "Immm", "cell": {"a": 4.249, "b": 9.834, "c": 11.57}, "sites": [["Mg", "2a", 0, 0, 0], ["Mg", "4i", 0, 0, 0.2927], ["Ir", "4h", 0, 0.1545, 0.5], ["Ga", "2d", 0.5, 0, 0.5], ["Ga", "8l", 0, 0.2863, 0.1405], ["Ga", "8l", 0, 0.3678, 0.3604]]}}, "notes_on_the_results": {"notes": ["No lower state came from starting with parallel or opposed spins."]}, "run_times": {"relaxation_and_ground_state": ["The learned potential PET-MAD, first guess at the structure, which DFT may not use (14 atoms): 15 s on 4 vCPUs (Intel Xeon).", "r²SCAN single point, 8 runs (14 atoms): from 10 s (40 k-points, spin-polarised) to 54 s (135 k-points, spin-polarised, light settings) on 4 vCPUs, summing to 3.5 min.", "r²SCAN single point, 5 runs: from 8 s (14 atoms, 375 k-points) to 25 s (28 atoms, 96 k-points, spin-polarised, light settings) on 16 vCPUs (AMD EPYC), summing to 84 s.", "r²SCAN relaxation, 2 runs (14 atoms): 13 s (160 k-points, 10 steps) and 15 s (375 k-points, 4 steps) on 16 vCPUs (AMD EPYC).", "r²SCAN single point with band energies (14 atoms, 192 k-points, bands at 166 k-points): 13 s on 16 vCPUs (AMD EPYC).", "r²SCAN single point with density of states (14 atoms, 81 k-points, 648-point k-mesh for the density of states): 22 s on 16 vCPUs (AMD EPYC).", "r²SCAN+SOC single point with density of states (14 atoms, 81 k-points, 648-point k-mesh for the density of states): 83 s on 16 vCPUs (Intel Xeon).", "Together these used 76 vCPU-minutes."]}}